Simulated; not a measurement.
{"formula": "Nb2Ir2InSb", "space_group": "I-42d", "property": "surface energy and band edges", "of": {"face": "(1 1 0)", "termination": "Nb2Ir2InSb, with Nb2Ir2InSb at 2.19 Å beneath it as cut"}, "method": {"name": "r²SCAN on a slab, with HSE06 for the band edges that are marked so", "program": "dft", "known_error": "In our tests on ten faces, ionisation energies were on average 0.4 eV off in HSE06 and 0.8 in r²SCAN, and up to 1.1 and 1.7 too low (MgO), and seven faces' affinities 0.3 and 0.4 eV off on average, and up to 0.9 and 1.2; the surface energy is untested."}, "notes": ["The band edges given are the crystal's own.", "The surface stress is rough: in our test on one face of a metal, it went from 0.8 to 1.9 N/m with the mesh and the thickness.", "The slab is bare and stoichiometric. A learned potential (PET-OMat) chose its cut and starting positions, from which r²SCAN relaxed it, with its middle held. A reconstruction may have been missed.", "The values leave out spin–orbit coupling.", "The remaining notes are on the crystal's structure and ground state.", "In an intermetallic compound, boride, carbide or silicide of a transition metal, the gap in r²SCAN can be too wide as well as too narrow."], "caution": "Some of these results are doubtful; see the notes after them.", "values": {"surface_energy_J_per_m2": 2.11, "ionisation_energy_eV": 4.44, "electron_affinity_eV": 3.9, "ionisation_energy_hse06_eV": 4.49, "electron_affinity_hse06_eV": 3.52, "work_function_eV": 4.3, "gap_at_face_eV": 0.0, "tensile_surface_stress_averaged_over_directions_N_per_m": 2.0, "outer_atoms_move_out_from_slab_middle_A": {"Ir": -0.17, "Nb": -0.12, "In": 0.17, "Sb": 0.22}}, "structure": {"cell": {"a": 6.198, "c": 12.418}, "sites": [["Nb", "8c", 0, 0, 0.2465], ["Ir", "8d", 0.2589, 0.25, 0.125], ["In", "4a", 0, 0, 0], ["Sb", "4b", 0, 0, 0.5]], "relaxed_in": "r²SCAN", "starting_structure": "a calculated one from the Open Quantum Materials Database", "slab": {"atoms": 60, "thickness_A": 21.9, "surface_cell": {"a": 7.6, "b": 7.6, "gamma": 109.6}}}, "ground_state": {"method": "r²SCAN", "program": "dft", "energy_above_hull_meV_per_atom": 0, "magnetic_order": "none"}, "notes_on_the_results": {"notes": ["The face has states of its own at the Fermi level. Moments or a larger reconstruction could open a gap and lower the energy.", "The band edges in HSE06 rest on its gap for the crystal, of 0.97 eV. In our tests on eight semiconductors of Ru or Ir, HSE06's gaps were 0.3 eV wider than measured on average, and r²SCAN's were the nearer in six.", "HSE06 was run on a mesh that is coarse for a slab with no gap, so its band edges are less sure.", "The cut breaks 7.3 Nb–In (3.10 Å), 7.3 Nb–Ir (2.68 to 2.69 Å), 7.3 Nb–Sb (3.10 Å), 3.7 Ir–In (2.72 Å) and 3.7 Ir–Sb (2.65 Å) bonds per nm², for the two new faces together."]}, "run_times": {"this_property": ["The learned potential PET-OMat, first guess at the structure, which DFT may not use (12 atoms): 10 s on 4 vCPUs (AMD EPYC).", "The learned potential PET-OMat, screening and relaxations of candidate slabs, 4 runs (at most 128 atoms): from 36 s (1 face) to 6.5 min (12 faces) on 16 vCPUs, summing to 8.9 min.", "r²SCAN single point, 25 runs: from 13 s (24 atoms, 12 k-points, cell with vacuum) to 3.4 min (60 atoms, 64 k-points, cell with vacuum) on 16 vCPUs (AMD EPYC), summing to 34 min.", "r²SCAN single point, 5 runs: from 27 s (12 atoms, 128 k-points) to 68 s (12 atoms, 160 k-points) on 4 vCPUs (AMD EPYC), summing to 3.7 min.", "r²SCAN relaxation in a fixed cell, 15 runs (cell with vacuum): from 29 s (24 atoms, 16 k-points, 5 steps) to 3.2 min (72 atoms, 18 k-points, 6 steps) on 16 vCPUs, summing to 20 min.", "HSE06 single point with band energies (12 atoms, 75 k-points, bands at 4 k-points): 1.8 min on 16 vCPUs (AMD EPYC).", "r²SCAN single point with band energies (12 atoms, 75 k-points, bands at 1 k-point): 15 s on 4 vCPUs (AMD EPYC).", "r²SCAN single point with band energies (72 atoms, 36 k-points, bands at 14 k-points, cell with vacuum): 4.8 min on 16 vCPUs (AMD EPYC).", "HSE06 single point, 5 runs (cell with vacuum): from 2.0 min (24 atoms, 16 k-points) to 8.5 min (48 atoms, 8 k-points) on 16 vCPUs (AMD EPYC), summing to 18 min.", "Together these used 24 vCPU-hours.", "These runs were for 6 cuts of its faces together."]}}